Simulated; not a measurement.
{"formula": "CuS", "space_group": "P6_3/mmc", "property": "the optical frequencies, with the atoms that move in each", "method": {"name": "lattice dynamics at Γ, starting from the crystal as relaxed in revTPSS", "program": "VASP 6.6.1", "run_in": "revTPSS", "as_run": ["VASP calculated the vibrations at Γ from displacements in revTPSS, for the relaxed crystal."], "in_general": "The harmonic frequencies at the zone centre of the primitive cell are calculated in the ground state's own method and magnetic order, for a metal or an insulator. They leave out the longitudinal shift, anharmonicity and the rest of the zone, so they can't show that a crystal is stable. Against 15 or more crystals' measurements, r²SCAN's and HSE06's highest frequency was typically 2 or 3% off, more if soft. Our DFT code gives the force constants, or VASP the forces on displaced atoms, from which our own scripts take them. The scripts impose the crystal's symmetry and the acoustic sum rule, and find the modes."}, "notes": ["VASP calculated the vibrations at Γ from displacements in revTPSS, for the relaxed crystal."], "caution": "Some of these results are doubtful; see the notes after them.", "structure": {"cell": {"a": 3.774, "c": 16.274}, "sites": [["Cu", "2c", "1/3", "2/3", 0.25], ["Cu", "4f", "1/3", "2/3", 0.6078], ["S", "2d", "1/3", "2/3", 0.75], ["S", "4e", 0, 0, 0.0649]], "relaxed_in": "revTPSS", "starting_structure": "a measured one from the Crystallography Open Database"}, "values": {"lowest_optical_vibration_at_Γ_in_cm⁻¹": -57, "highest_vibration_at_Γ_without_the_longitudinal_shift_in_cm⁻¹": 435}, "notes_on_the_results": {"notes": ["Optical vibrations at Γ in cm⁻¹, each with the element that has the largest share of its kinetic energy: 57i (92% Cu), 55i (98% Cu), 40i (×2, 68% Cu), 38i (×2, 69% Cu), 16 (×2, 69% Cu), 54 (×2, 77% Cu), 57 (×2, 75% Cu), 98 (87% Cu), 118 (75% Cu), 146 (100% Cu), 193 (67% S), 204 (75% S), 238 (×2, 69% S), 238 (×2, 69% S), 257 (×2, 77% S), 258 (×2, 77% S), 283 (85% S), 293 (92% S), 354 (×2, 67% S), 355 (×2, 67% S), 432 (100% S), 435 (100% S).", "An imaginary frequency means that in revTPSS the crystal would distort along that vibration. Moving the atoms along the vibration at 57i cm⁻¹ would lower the space group to P6_3mc.", "By site, the lowest vibration's kinetic energy is 77% Cu1 and 16% Cu2.", "With an imaginary vibration, no element's frequency in step with its copies is given, nor the root mean square of all."], "on_the_method": {"caveats": ["An imaginary frequency means that in revTPSS the crystal would distort along that vibration."]}}, "run_times": {"this_calculation": ["VASP, revTPSS forces in one displaced cell for Γ phonons, 8 runs (12 atoms, 507 k-points): 3.9 to 11 min each on 16 vCPUs, summing to 55 min."]}}